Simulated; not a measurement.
{"step": "the O vacancy + H₂ → 2 H on its cations", "site": "a vacancy of O", "place": "5.4 Å into the amorphous HfO₂ from interface 1, amorphous In₂O₃ under amorphous HfO₂", "stack": "amorphous HfO₂ on amorphous In₂O₃", "series": ["the reactions of one O vacancy (at O219, a vacancy of O) in a stack of amorphous HfO₂ on amorphous In₂O₃, by the reagent", "the step the O vacancy + H₂ → 2 H on its cations, at the O vacancy of amorphous HfO₂ in a stack of amorphous HfO₂ on amorphous In₂O₃, by its depth at interface 1, amorphous In₂O₃ under amorphous HfO₂"], "model": "The clean cell has 250 atoms and is 11.0 × 11.0 Å in the plane. It repeats 14 Å of amorphous In₂O₃ and 12 Å of amorphous HfO₂, with no vacuum. The periodic stack has 14 Å of amorphous In₂O₃ and 12 Å of amorphous HfO₂, with two abrupt interfaces and no hydrogen. Both glasses were melted and quenched together, with walls to keep their cations from mixing, on the learned potential NEP89, and then annealed on the learned potential PET-MAD, while a restraint kept the layers from polarising along the normal. This one was chosen from 8 that r²SCAN relaxed, by their energies, gaps, built-in fields and odd coordinations. r²SCAN aged it by keeping whichever of 420 local disturbances lowered it without ordering the glass further, and relaxed its atoms and its period at a fixed area. It is one model of many possible local structures.", "method": "Plane-wave PAW DFT in our DFT code, with waves that fade out about a cutoff of 510 eV and end at 561, the one k-point (¼, ¼, ¼) and 0.01 eV of Gaussian smearing. A model of springs sketched routes for this step, with its possible partners and the sides from which they meet. PET-MAD and another learned potential followed those, and proposed 2 routes. The meta-GGA r²SCAN took a single point at each one's top, and relaxed the ends of each, with all atoms free in a fixed lattice. It ran a climbing-image nudged elastic band of five inner images on 1 of them. The values in the screened hybrid HSE06, the double range-separated hybrid HISS, r²SCAN+rVV10 and the GGA RPBE are single points on r²SCAN's structures. The periodic images of each stage's fitted dipole are removed by this study's own model of layered dielectrics. Every functional's start, top and end were solved with a search for lower electronic states. This is one step at one site of one model, and another mechanism can be lower. The energies have no vibrations, tunnelling or temperature.", "known_errors": "Against 10 measured activation energies of H₂'s reaction with dangling bonds and of the H's loss, with zero-point terms, HSE06 was 0.35 eV off on average (16% of their size). That missed our marks, but beat predicting no change between like cases. The others' mean misses were: HISS 0.36 eV (17%), r²SCAN 0.39 eV (18%). At the Si and Ge of a channel, its barriers counted from H₂ in the gas were on average 0.33 eV too low (21%), and its energies to free an H atom 0.48 eV too high (18%). Some of the measured barriers count from H₂ dissolved in the oxide, which could move that first error by 0.1 eV (6%) either way. Those are all in Si, SiGe, SiC or SiO₂, and no other material's, passivant's or step's energy was checked. In 162 cases drawn at random, a wider search from another seed found a top over 0.1 eV lower in r²SCAN for 11, by up to 1.05 eV (65% of its barrier). In 124 cases, VASP's r²SCAN barrier on the same structures differed by 0.01 eV on average (0.9%). A site alone was relaxed once from the clean stack's structure, with no search for lower forms. ", "notes": ["In r²SCAN an atom over 5 Å away moves by over 0.4 Å between the ends, so the energies may include a change in the stack itself.", "The hybrids' values are single points on r²SCAN's path.", "In r²SCAN another route's start, with the reactants placed otherwise, lies 0.21 eV under this one's, so the barrier from there is that much higher.", "In HSE06, HISS, r²SCAN, r²SCAN+rVV10 and RPBE the start has two electrons in the stack's own bands, or on atoms further from the site. Its energy then may depend on this thin cell, so no barrier or reaction energy uses it.", "In HSE06, HISS, r²SCAN, r²SCAN+rVV10 and RPBE the top has an electron in the stack's own bands, or on atoms further from the site. Its energy then may depend on this thin cell, so no barrier or reaction energy uses it."], "conventions": "The reaction energy is the end's less the start's. Each is this route's own local minimum, with the reactants or the products side by side, and their lowest form can lie well under it. Atoms keep their numbers in the clean stack, but for added ones and the site's own H, which follow those, and z runs across the layers. Each near atom is given in one periodic image, so a bond may cross the cell's edge. An IAO charge is an atom's charge in our DFT code's intrinsic atomic orbitals.", "bonds_in_r²SCAN": {"broken": ["In2–O79", "In33–O80", "In42–O209", "O119–Hf164", "O129–Hf147", "Hf164–O178", "H251–H252"], "formed": ["In2–O216", "In37–O80", "In42–O81", "Hf138–O215", "Hf149–H251", "Hf162–H252", "Hf164–H251", "Hf164–H252"]}, "eV over the neutral site alone and H₂ in the gas": {"end": {"HSE06": -1.26, "HISS": -1.49, "r²SCAN": -1.25, "r²SCAN+rVV10": -1.34, "RPBE": -0.45}}, "paths": {"r²SCAN": {"note": "These energies are of the electronic state that the band followed. With the atoms unmoved, the search for lower states lowered the top by 0.26 eV. Only the start, top and end were searched.", "distance_along_it_angstrom": [0.0, 1.08, 2.36, 3.03, 4.68, 6.1, 7.74], "uncorrected_energy_eV": [0.0], "lengths_angstrom": {"In2–O79": [2.37, 2.37, 2.37, 2.36, 2.83, 2.87, 2.88], "In2–O216": [3.11, 3.11, 3.11, 3.12, 2.47, 2.4, 2.37], "In33–O80": [2.37, 2.36, 2.36, 2.35, 2.91, 3.03, 2.99], "In37–O80": [2.94, 2.94, 2.94, 2.96, 2.43, 2.35, 2.35], "In42–O81": [2.68, 2.66, 2.66, 2.64, 2.53, 2.41, 2.33], "In42–O209": [2.42, 2.44, 2.44, 2.47, 2.56, 2.69, 2.77], "O119–Hf164": [2.25, 2.24, 2.25, 2.2, 2.15, 3.44, 3.61], "O129–Hf147": [2.31, 2.33, 2.36, 2.42, 2.91, 2.96, 2.87], "Hf138–O215": [3.13, 3.11, 3.12, 3.1, 2.93, 2.81, 2.79], "Hf149–H251": [3.64, 3.12, 3.1, 3.55, 3.5, 3.37, 2.29], "Hf155–H251": [2.46, 2.47, 2.47, 2.54, 2.76, 2.52, 1.96], "Hf162–H252": [3.27, 2.99, 3.28, 3.31, 3.41, 2.89, 2.06], "Hf164–O178": [2.26, 2.29, 2.3, 2.57, 3.22, 4.11, 4.24], "Hf164–H251": [2.77, 3.01, 2.82, 2.84, 2.92, 2.02, 1.99], "Hf164–H252": [2.96, 2.72, 3.48, 3.07, 2.86, 2.16, 1.89], "H251–H252": [0.76, 0.76, 0.75, 0.75, 0.75, 0.85, 2.0]}}}, "hydrogen's_vibrations_in_r²SCAN": {"moving_atoms_with_all_others_held": ["H251", "H252"], "harmonic_modes_per_cm": {"start": [126, 363, 435, 602, 784, 4181], "top": ["209i", 427, 755, 853, 1409, 2572], "end": [749, 803, 941, 1129, 1647, 1719]}, "zero_point_energy_to_add_eV": {"barrier": {"H": -0.029, "D": -0.021}, "reverse_barrier": {"H": -0.06, "D": -0.043}, "reaction_energy": {"H": 0.031, "D": 0.022}}}, "electrons_in_HSE06": {"gap of amorphous In₂O₃, eV": 2.04, "start": {"iao_charges": {"H251": 0.02, "H252": 0.05, "Hf164": 1.57, "Hf155": 1.54}}, "top": {"iao_charges": {"H251": -0.01, "H252": 0.02, "Hf164": 1.35, "Hf155": 1.44}, "hirshfeld_spins": {"Hf164": -0.34, "Hf155": -0.24, "H252": -0.1, "H251": -0.08}}, "end": {"iao_charges": {"H251": -0.28, "H252": -0.29, "Hf164": 1.42, "Hf155": 1.48}, "localised orbitals over the valence edge of amorphous In₂O₃": [{"eV": 0.03, "spin": "both", "filling": 1.0, "largest_shares": {"H252": 0.16, "H251": 0.08, "O172": 0.08, "O202": 0.07}}, {"eV": 4.94, "spin": "both", "filling": 0.0, "largest_shares": {"Hf155": 0.17, "Hf164": 0.13, "H251": 0.1, "H252": 0.04}}]}}, "ends_in_r²SCAN": {"start": [{"atom": "H251", "bonds_angstrom": {"H252": 0.756, "Hf155": 2.464}, "bond_angles_degrees": [85.0]}, {"atom": "H252", "bonds_angstrom": {"H251": 0.756}}, {"atom": "Hf164", "bonds_angstrom": {"O236": 1.989, "O172": 2.036, "O95": 2.114, "O119": 2.252, "O178": 2.259, "O59": 2.286}}, {"atom": "Hf155", "bonds_angstrom": {"O208": 2.022, "O210": 2.098, "O124": 2.108, "O93": 2.121, "O235": 2.122, "O249": 2.226, "H251": 2.464}}], "end": [{"atom": "H251", "bonds_angstrom": {"Hf155": 1.959, "Hf164": 1.987, "Hf149": 2.293}, "bond_angles_degrees": [107.1, 111.6, 129.5]}, {"atom": "H252", "bonds_angstrom": {"Hf164": 1.892, "Hf162": 2.06}, "bond_angles_degrees": [138.2]}, {"atom": "Hf164", "bonds_angstrom": {"H252": 1.892, "H251": 1.987, "O236": 2.023, "O172": 2.049, "O95": 2.095, "O59": 2.123}}, {"atom": "Hf155", "bonds_angstrom": {"H251": 1.959, "O208": 2.083, "O124": 2.115, "O210": 2.119, "O93": 2.127, "O235": 2.195, "O249": 2.22}}]}, "near_atoms_in_r²SCAN_angstrom": {"start": {"H252": [-0.93, 0.42, 0.25], "H251": [-1.03, 0.24, 0.98], "Hf164": [-0.07, 2.62, 2.04], "O59": [1.4, 1.91, 0.44], "O193": [1.63, -1.5, 1.17], "O232": [-0.01, -2.66, -0.35], "O172": [0.99, 0.99, 2.63], "Hf150": [1.78, -1.99, -0.95], "Hf162": [-0.28, -2.48, 1.62], "Hf161": [2.63, 0.45, 1.3], "O210": [-2.23, -1.97, 0.67], "O243": [-1.05, 1.19, -2.56], "O95": [-1.32, 2.93, 0.36], "O235": [-2.63, -0.88, -1.54], "Hf155": [-3.36, -0.23, 0.34], "O214": [-1.16, -1.3, 2.95], "Hf149": [-2.12, 2.57, -1.6], "O236": [-1.66, 1.97, 3.06], "O93": [-3.74, 1.49, -0.85], "Hf134": [2.24, 3.67, 0.07], "O124": [-3.92, 1.32, 1.65], "O249": [-4.15, -1.15, 2.21], "O186": [4.59, 1.21, 0.91], "O119": [0.53, 4.52, 0.99], "O208": [-4.85, -1.5, -0.18], "Hf133": [-4.15, -3.1, 1.19], "O175": [1.83, 2.77, 4.66], "O238": [-2.47, 4.66, 2.24], "O81": [-1.87, -0.82, 5.46], "Hf143": [5.45, 0.47, 2.85], "O178": [-0.04, 4.34, 3.5], "Hf147": [-4.94, 2.0, -3.92], "O129": [-5.37, 3.37, -2.11], "Hf138": [1.08, -0.47, 7.55], "In42": [-2.64, -0.29, 7.97], "O215": [3.46, -2.46, 7.18], "In33": [-0.07, 2.33, 8.8], "O209": [-3.4, -1.17, 10.09], "O216": [3.82, -1.1, 10.09], "O80": [1.0, 3.91, 10.2], "O79": [5.27, -2.76, -11.46], "In37": [1.94, -4.9, 11.91], "In2": [3.83, -2.31, 12.96]}, "top, those over 0.1 Å from the start": {"H252": [0.0, 0.0, 0.0], "H251": [-0.84, 0.05, 0.12], "Hf164": [-0.49, 1.54, 1.44], "O59": [1.45, 1.84, 0.35], "O193": [1.75, -1.56, 1.12], "O172": [1.02, 0.65, 2.48], "Hf161": [2.72, 0.41, 1.22], "O243": [-1.11, 1.22, -2.64], "O95": [-1.19, 2.95, 0.19], "Hf134": [2.09, 3.71, 0.16], "O124": [-3.94, 1.45, 1.63], "O119": [0.54, 4.79, 0.93], "O175": [1.73, 2.86, 4.68], "O178": [-0.17, 4.91, 3.77], "Hf147": [-4.93, 1.83, -4.03], "O129": [-5.28, 3.75, -1.81], "Hf138": [1.22, -0.54, 7.57], "In42": [-2.61, -0.32, 7.77], "O215": [3.35, -2.34, 7.24], "In33": [-0.19, 2.28, 8.59], "O209": [-3.48, -1.26, 10.13], "O216": [3.74, -1.28, 10.41], "O80": [1.17, 4.2, 10.5], "O79": [5.35, -2.84, -11.36], "In37": [1.88, -5.02, 11.87], "In2": [3.7, -2.25, 12.6]}, "end, those over 0.1 Å from the start": {"H252": [-0.31, -0.33, 0.74], "H251": [-1.77, 0.84, 0.04], "Hf164": [-0.42, 1.45, 1.36], "O59": [1.41, 1.83, 0.36], "O193": [1.81, -1.57, 1.1], "O172": [1.09, 0.68, 2.51], "Hf162": [-0.27, -2.23, 1.54], "Hf161": [2.75, 0.4, 1.21], "O243": [-1.12, 1.23, -2.64], "O95": [-1.12, 3.05, 0.2], "O235": [-2.79, -0.89, -1.66], "O214": [-1.23, -1.22, 3.0], "Hf149": [-2.23, 2.47, -1.51], "O236": [-1.59, 1.96, 2.94], "O93": [-3.95, 1.5, -0.89], "Hf134": [2.07, 3.72, 0.15], "O119": [0.56, 4.89, 0.87], "O175": [1.77, 2.85, 4.71], "O81": [-1.92, -0.75, 5.53], "O178": [-0.14, 4.94, 3.76], "Hf147": [-4.91, 1.87, -4.0], "O129": [-5.31, 3.73, -1.86], "Hf138": [1.24, -0.55, 7.56], "In42": [-2.58, -0.3, 7.72], "O215": [3.36, -2.32, 7.24], "In33": [-0.11, 2.28, 8.6], "O209": [-3.47, -1.28, 10.15], "O216": [3.75, -1.29, 10.42], "O80": [1.18, 4.19, 10.49], "O79": [5.35, -2.86, -11.36], "In37": [1.89, -5.04, 11.86], "In2": [3.71, -2.26, 12.59]}}, "run_times": ["r²SCAN relaxation in our DFT code (250 atoms): 114 s on 16 vCPUs (AMD EPYC).", "r²SCAN single point with a search for lower states in our DFT code, 5 runs (249 to 251 atoms): 163 to 1,062 s each on 32 vCPUs (AMD EPYC).", "sketches of the reaction's routes from a model of springs: 5 s on 2 vCPUs (AMD EPYC).", "searches for saddles and their ends with a learned potential, and not DFT (251 atoms): 43 s on one shared H100.", "r²SCAN single point in our DFT code, 2 runs (251 atoms): 185 to 295 s each on 16 vCPUs (Intel Xeon).", "r²SCAN relaxation of a reaction's end in our DFT code, 5 runs (249 to 251 atoms): 453 to 695 s each on 16 vCPUs (AMD EPYC, Intel Xeon).", "search of the reaction's routes with the learned potential PET-MAD (251 atoms): 1,613 s on 16 vCPUs (AMD EPYC).", "r²SCAN elastic band in our DFT code (251 atoms): 2,703 s on 32 vCPUs (AMD EPYC).", "HSE06 single point with a search for lower states in our DFT code, 5 runs (249 to 251 atoms): 57 to 124 s each on one H200.", "HISS single point with a search for lower states in our DFT code, 5 runs (249 to 251 atoms): 73 to 287 s each on one H200.", "RPBE single point with a search for lower states in our DFT code, 5 runs (249 to 251 atoms): 87 to 608 s each on 32 vCPUs (AMD EPYC, Intel Xeon).", "r²SCAN+rVV10 single point with a search for lower states in our DFT code, 5 runs (249 to 251 atoms): 107 to 966 s each on 32 vCPUs (AMD EPYC, Intel Xeon).", "r²SCAN displacements of hydrogen in our DFT code, 3 runs (251 atoms): 419 to 628 s each on 16 vCPUs (AMD EPYC)."]}